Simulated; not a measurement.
{"formula": "VCrP4", "space_group": "Cm", "property": "relaxed structure and formation energy", "method": {"name": "r²SCAN", "program": "dft", "known_error": "On magnetic metals in our tests, it missed measured formation enthalpies by 0.08 eV per atom and volumes by 2% on average. Its competing phases and elements may have used any of our builds. Put on one zero, their energies agreed within 0.13 meV per atom in nine of ten, but about one magnetic run in fifty ended in another state."}, "notes": ["A learned potential took the relaxation's first steps, and DFT finished it. No distortion of lower symmetry was looked for, except any that an order of spins or orbitals brings, so the crystal may be unstable against one.", "The hull is built from a list of measured and predicted phases of these elements, in the same method. Most of those were relaxed by a learned potential and then loosely by DFT, which in a few left the potential's cell as it was.", "In our tests the cohesive energies of 22 transition metals missed by 0.4 eV per atom on average, and a compound carries its elements' errors in proportion.", "A label such as P1 counts that element's sites, in the structure's order.", "The formation energy is relative to bcc V, antiferromagnetic bcc Cr and black P (measured enthalpies usually start from red P or else from white P, which lies higher).", "Our list of phases has no other structure of this formula, so none was compared.", "r²SCAN puts the magnetic metals Cr, Fe and Co too low in energy beside many of their compounds, so one that has been made can seem unstable, most of all where that element is among its competing phases. In our tests, the formation energies of CoSb, Co₂P, Zr₂Co, HfCo₂, FeGe, FeSi and Cr₃Si lay about 0.1 to 0.2 eV per atom above measured ones, but those of Pt's alloys with Cr or Fe (CrPt₃, FePt, FePt₃ and Fe₃Pt) lay about as far below.", "r²SCAN can give a metal moments that are too large, or that the real one lacks, and can choose the wrong order."], "caution": "Some of these results are doubtful; see the notes after them.", "structure": {"cell": {"a": 8.287, "b": 3.052, "c": 7.136, "beta": 119.19}, "sites": [["V", "2a", 0, 0, 0], ["Cr", "2a", 0.3153, 0, 0.4051], ["P", "2a", 0.0101, 0, 0.6665], ["P", "2a", 0.2976, 0, 0.7264], ["P", "2a", 0.5549, 0, 0.297], ["P", "2a", 0.7604, 0, 0.1084]], "relaxed_in": "r²SCAN", "before_relaxation": {"source": "a calculated one from the Open Quantum Materials Database", "space_group": "Cm", "cell": {"a": 8.293, "b": 3.052, "c": 7.113, "beta": 119.06}, "sites": [["V", "2a", 0, 0, 0], ["Cr", "2a", 0.3146, 0, 0.4022], ["P", "2a", 0.0091, 0, 0.6654], ["P", "2a", 0.2988, 0, 0.7262], ["P", "2a", 0.5561, 0, 0.3008], ["P", "2a", 0.7603, 0, 0.1053]]}}, "values": {"formation_energy_eV_per_atom": -0.493, "energy_above_hull_meV_per_atom": 53, "cohesive_energy_eV_per_atom": 4.11, "band_gap_eV": 0.0, "states_at_fermi_level_per_eV_per_atom": 0.15, "unenhanced_sommerfeld_coefficient_mJ_per_K2_per_mol_of_atoms": 0.34, "density_g_per_cm3": 4.78, "volume_Å3_per_atom": 13.13, "magnetic_order": "antiferromagnetic", "kind_of_order_is_decided_in_this_method": false, "net_moment_μB_per_formula_unit": 0.0, "dimensions_of_bonding": 3, "is_polar": true, "nearest_neighbours_Å": {"P–P": 2.21, "Cr–P": 2.34, "V–P": 2.4}, "neighbours": {"V": "8 P at 2.40 to 2.47 Å, 1 Cr at 2.80 Å and 2 V at 3.05 Å", "Cr": "8 P at 2.34 to 2.47 Å, 1 V at 2.80 Å and 2 Cr at 3.05 Å", "P1": "3 P (1 at 2.21 and 2 at 2.52 Å), 2 Cr at 2.34 Å and 1 V at 2.42 Å", "P2": "3 P (1 at 2.21 and 2 at 2.52 Å), 1 Cr at 2.37 Å and 2 V at 2.40 Å", "P3": "3 Cr (2 at 2.44 and 1 at 2.46 Å), 2 V at 2.47 Å and 3 P (2 at 2.62 and 1 at 2.64 Å)", "P4": "3 V (2 at 2.44 and 1 at 2.46 Å), 2 Cr at 2.47 Å and 3 P (2 at 2.62 and 1 at 2.64 Å)"}, "lowest_mixture_of_other_formulas": [{"formula": "CrP4", "space_group": "Cc", "share_of_atoms": 0.556, "formation_energy_eV_per_atom": -0.318, "structure_is_by_analogy": true}, {"formula": "VP", "space_group": "P6_3/mmc", "share_of_atoms": 0.333, "formation_energy_eV_per_atom": -0.918, "structure_is_from": "the Materials Project"}, {"formula": "CrP", "space_group": "Pnma", "share_of_atoms": 0.111, "formation_energy_eV_per_atom": -0.571, "structure_is_from": "the Materials Project"}], "energy_above_that_mixture_meV_per_atom": 53}, "notes_on_the_results": {"notes": ["The states at the Fermi level are averaged over about 0.1 eV. Its bands overlap so little that this average may be what gives it most of them, so they and the Sommerfeld coefficient are only rough.", "Through its 8 P, V shares faces with 2 V and 1 Cr, edges with 6 Cr, and corners with 4 V. Through its 8 P, Cr shares faces with 1 V and 2 Cr, edges with 6 V, and corners with 4 Cr.", "The relaxed crystal is itself among the listed phases, one from OQMD.", "The magnetic order is undecided, since the lowest states are too close to rank with confidence.", "It has no gap, as the valence and conduction bands overlap, by at least 0.10 eV.", "Its bands, in r²SCAN, touch or overlap only slightly, and that functional can close a real gap."]}, "run_times": {"relaxation_and_ground_state": ["The learned potential PET-OMat, first guess at the structure, which DFT may not use (6 atoms): 8 s on 4 vCPUs (AMD EPYC).", "r²SCAN single point, 5 runs (6 atoms): from 8 s (120 k-points, spin-polarised) to 26 s (640 k-points, spin-polarised, light settings) on 4 vCPUs (AMD EPYC), summing to 78 s.", "r²SCAN single point, 22 runs (spin-polarised): from 7 s (6 atoms, 675 k-points, light settings) to 41 s (24 atoms, 200 k-points, light settings) on 16 vCPUs (AMD EPYC), summing to 5.3 min.", "r²SCAN relaxation, 3 runs (spin-polarised): from 16 s (6 atoms, 480 k-points, 6 steps) to 46 s (12 atoms, 240 k-points, 10 steps) on 16 vCPUs (AMD EPYC), summing to 84 s.", "r²SCAN single point with band energies, 3 runs (12 atoms, 648 k-points, spin-polarised): from 19 s (bands at 15 k-points) to 39 s (bands at 420 k-points) on 16 vCPUs (AMD EPYC), summing to 79 s.", "Together these used 2.2 vCPU-hours."]}}